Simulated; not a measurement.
{"formula": "AuSn5As4", "space_group": "I4/mmm", "property": "optical response and colour of a metal", "method": {"name": "r²SCAN", "program": "dft", "known_error": "In our tests on 21 metals, its reflectance near 633 nm missed the measured one by 4 percentage points in the median, but by 19 to 28 in copper, TiN and AuAl₂, and in an earlier test by 38 in VN."}, "notes": ["The spectrum is that of independent particles, without local fields or spin–orbit coupling. The free electrons' damping isn't calculated, but taken as 0.1 eV. The transitions between bands are smeared by 0.1 eV, and their lifetimes, which would smooth peaks and dips, are left out.", "A reflectance is a flat surface's at normal incidence, and the colour is that of its mirror reflection in daylight. They and ε are means over polarisations. The film is free-standing and has that mean ε, and the sunlight is AM1.5G. The sphere is far smaller than the wavelength, and a value for a range is a mean over photon energy. The dip is the lowest clear local minimum from 390 to 750 nm, and its place is only rough.", "The lowest plasmon is taken as the first energy at which ε₁ rises through zero with an ε₂ under 2, or under 5 if that zero is sharp. The strongest peak of energy loss can lie far higher. Over 8 eV ε₁ often grazes zero, so the plasmon can be many eV wide, and another zero could have counted. Its energy hasn't been tested against measurement."], "structure": {"cell": {"a": 4.053, "c": 28.767}, "sites": [["Au", "2a", 0, 0, 0], ["Sn", "2b", 0, 0, 0.5], ["Sn", "4e", 0, 0, 0.0996], ["Sn", "4e", 0, 0, 0.3002], ["As", "4e", 0, 0, 0.1991], ["As", "4e", 0, 0, 0.3988]], "relaxed_in": "r²SCAN", "starting_structure": "a calculated one from the Alexandria database"}, "values": {"unscreened_plasma_energy_of_free_electrons_eV": 7.05, "least_unscreened_plasma_energy_over_polarisations_eV": 5.18, "polarisation_of_plasmon_and_onset": "across c", "lowest_plasmon_eV": 15.61, "interband_onset_eV": null, "reflectance_percent": {"450 nm": 77, "550 nm": 75, "633 nm": 72, "650 nm": 72}, "permittivity_at_633_nm": {"ε1": -18, "ε2": 34}, "dip_in_reflectance": {"wavelength_nm": 650, "reflectance_percent": 72}, "interband_ε2": {"0.5 eV": 65, "0.75 eV": 61, "1 eV": 72, "1.25 eV": 53, "1.5 eV": 39, "2 eV": 33, "3 eV": 13, "5 eV": 3.0}, "plasmonic_quality_−ε1/ε2_at_633_nm": 0.54, "colour_CIELAB": {"L*": 89, "a*": -1, "b*": -2, "C*": 2}, "sunlight_absorbed_by_an_opaque_piece_percent": 23, "daylight_through_a_10_nm_film_percent": 11, "width_of_hyperbolic_range_eV": 0.0, "absorption_of_a_small_sphere_in_water_um2_per_um3": {"400 to 700 nm": 7.5, "700 to 1350 nm": 2.5}, "mean_interband_ε2_from_800_to_2500_nm": 58}, "ground_state": {"method": "r²SCAN", "program": "dft", "energy_above_hull_meV_per_atom": 37, "magnetic_order": "none"}, "notes_on_the_results": {"notes": ["The free electrons' plasma energy is 7.05 eV (7.8 across c and 5.2 along c). The plasmon is given for light polarised across c, where the crystal conducts best. With the transitions between bands, the lowest plasmon lies at 15.61 eV, where that polarisation's ε₁ rises through zero and ε₂, with the free electrons' part, is 0.40.", "Up to 8 eV, the mean ε₂ of the transitions between bands has local peaks of 72 at 1.0 eV and 4.0 at 7.4 eV. For light polarised across c, the ε₂ of the transitions between bands is already over 1 at 0.3 eV, the lowest energy that is looked at, so no onset is given. A clear window, in which it stays under 1 just above the plasmon, is looked for only where the plasmon lies under 5 eV.", "At 633 nm, depending on the polarisation, it reflects 71% across c and 75% along c, a contrast of 4 points.", "The absorption of a small sphere of it in water has no strong, clear peak between 0.5 and 5 eV, but rises to 175 μm² per μm³ by 5 eV. The sphere's plasmon needs ε₁ near −3.5 and a small ε₂.", "From 0.70 eV to 0.94 eV, ε₁ is negative for one polarisation and positive for another. But to count as hyperbolic it has to be larger in size than ε₂ in both, and no such range is 0.05 eV wide. Within that stretch it comes nearest at 0.80 eV, where ε is −60 + 63i across c and 9.8 + 97i along c."]}, "run_times": {"this_property": ["r²SCAN single point with independent-particle optics (10 atoms, 256 k-points, 128-point k-mesh for the optics, 144 bands, k·p interpolation between the k-points): 2.0 min on 4 vCPUs (AMD EPYC)."]}}